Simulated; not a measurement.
{"material": "amorphous Si₉₄Al₆ oxynitride with 63% N", "family": "silicate glasses and oxynitrides", "design": {"base": "Si", "second": "Al", "second_percent": 6, "third": null, "third_percent": 0, "fourth": null, "fourth_percent": 0, "nitrogen": 63}, "nominal_atomic_percent": {"Al": 2.4, "N": 37.78, "O": 22.19, "Si": 37.63}, "method": "The learned potential PET-MAD-S 1.6 cooled 6 melts of about 100 atoms (starting temperature 3400 to 4400 K) at 75 to 97 K/ps, with its pressure corrected to DFT's, to 45% of their starting temperature, and then to 300 K in a few ps. r²SCAN+rVV10 then relaxed each glass's atoms and volume at 0 K. Springs kept the hot anions from pairing. So fast a quench leaves more disorder than a real glass has, and the composition may really crystallise or unmix. VASP then calculated the cells in r²SCAN+rVV10 at one k-point, without spin. A cell counts as relaxed if no force is over 0.15 eV/Å. A learned potential proposes how the ions follow a strain or a field, and directions in which it slides are pinned. That can leave one cell's modulus a fifth too high. The moduli are Voigt's averages, an upper bound. Neighbours are counted within 1.32 times the cation's usual distance to its three nearest anions, and their means are over the cations. The mean bond length averages each kind of bond's median. The formation energy is from the elements' crystals and molecules, whose runs had their own cutoff and k-meshes, with no correction. The electrons' responses are plain r²SCAN's. The spectrum is of independent electrons on a finer mesh, with the empty bands raised by HSE06's shift. Tauc's line is fitted where α is 30,000 to 200,000 per cm, and no gap is given where it ends well below the cells' lowest transitions. The index is at 633 nm, from ε∞ in a finite field, with that spectrum's dispersion.", "check_against_measurements": {"summary": "Against measurements on dense films and bulk glasses of oxides and oxynitrides, this method's mean error, and its root-mean-square error in a change, were: density 1% low and 5% (45 cases); Young's modulus 18% low and 21% (29 cases); index 1% high and 3% (34 cases); dielectric constant κ 3% low and 37% (76 cases); Tauc gap 13% low and 23% (31 cases, and 1 with no value). Over amorphous materials of all sorts, they were 1% high and 2% for 50 bond lengths, and 1% high and 13% for 53 coordination numbers. No formation energy or thermal conductivity was compared.", "properties": {"density": {"bar": "met", "least_change_taken_as_resolved": "12%"}, "Young's modulus": {"bar": "missed, with an error in a change of 21% (23% among films), against a bar of 11% and 64% for predicting no change", "least_change_taken_as_resolved": "26%"}, "refractive index": {"bar": "missed, with an error in a change of 4.1% among films, against a bar of 3.5% and 19% for predicting no change", "least_change_taken_as_resolved": "7%"}, "dielectric constant κ": {"bar": "missed, with an error in a change of 37% (45% among films), against a bar of 15% and 90% for predicting no change", "least_change_taken_as_resolved": "45%"}, "Tauc gap": {"bar": "missed, with an error in a change of 23%, against a bar of 9% and 39% for predicting no change", "least_change_taken_as_resolved": "26%"}, "mean bond length": {"bar": "missed, with an error in a change of 2.7% among films, against a bar of 2% and 22% for predicting no change", "least_change_taken_as_resolved": "4%"}, "mean coordination number": {"bar": "missed, with an error in a change of 13% (15% among films), against a bar of 10% and 69% for predicting no change", "least_change_taken_as_resolved": "17%"}}}, "density_g_per_cm3": {"mean": 2.905, "standard_error": 0.032, "cells": 6}, "youngs_modulus_gpa": {"mean": 199.889, "standard_error": 5.019, "cells": 6}, "refractive_index": {"mean": 1.872, "standard_error": 0.01, "cells": 4}, "static_dielectric_constant": {"mean": 7.343, "standard_error": 0.146, "cells": 4}, "tauc_gap_ev": {"mean": 5.06, "standard_error": 0.082, "cells": 4}, "mean_coordination": {"mean": 4.05, "standard_error": 0.019, "cells": 6}, "mean_bond_length_angstrom": {"mean": 1.72, "standard_error": 0.002, "cells": 6}, "formation_energy_ev_per_atom": {"mean": -1.691, "standard_error": 0.017, "cells": 6}, "reuss_lower_bound_on_youngs_modulus_gpa": 190.488, "neighbours": {"Al": {"N": {"number": 3.0, "median_distance_angstrom": 1.892}, "O": {"number": 1.429, "median_distance_angstrom": 1.834}}, "N": {"Al": {"number": 0.184, "median_distance_angstrom": 1.892}, "Si": {"number": 2.851, "median_distance_angstrom": 1.737}}, "O": {"Al": {"number": 0.15, "median_distance_angstrom": 1.834}, "Si": {"number": 1.985, "median_distance_angstrom": 1.641}}, "Si": {"N": {"number": 2.863, "median_distance_angstrom": 1.737}, "O": {"number": 1.163, "median_distance_angstrom": 1.641}}}, "spectrum": {"note": "Near and below the gap it includes the defect states that so fast a quench leaves.", "photon_energy_ev": [4.1, 4.6, 5.1, 5.6, 6.1, 6.6, 7.1, 7.6, 8.1], "epsilon_2": [0.001, 0.004, 0.05, 0.152, 0.4, 0.761, 1.151, 1.634, 2.105]}, "notes_on_the_results": {"remarks": ["HSE06's highest filled and lowest empty levels at Γ, which may be a defect's, lie 4.49, 4.68, 4.10, 4.77 eV apart in the cells. It puts the six levels on each side of the gap 0.94 eV further apart, on average, than r²SCAN does.", "Tauc's line is fitted to the cells' mean r²SCAN spectrum of independent electrons, raised by that much, where α is 30,000 to 200,000 cm⁻¹. α first reaches 10,000 cm⁻¹ at 5.35 eV and 100,000 cm⁻¹ at 6.55 eV.", "The cells' own indices are 1.888, 1.845, 1.884, 1.872, and those cells' mean density is 2.943 g/cm³."]}, "run_times": ["melt and quench on the learned potential PET-MAD-S 1.6 (with VASP's single points, to correct its pressure), 6 runs (100 to 102 atoms): 5,950 to 8,630 s each on 4 vCPUs (AMD EPYC).", "r²SCAN+rVV10 relaxation in VASP, 6 runs (100 to 102 atoms): 235 to 438 s each on 16 vCPUs (AMD EPYC, Intel Xeon).", "r²SCAN response to a field in VASP, 4 runs (100 atoms): 454 to 1,064 s each on 16 vCPUs (AMD EPYC, Intel Xeon).", "r²SCAN+rVV10 force constants in VASP, 4 runs (100 atoms): 314 to 629 s each on 16 vCPUs (AMD EPYC, Intel Xeon).", "r²SCAN+rVV10 elastic constants in VASP, 6 runs (100 to 102 atoms): 580 to 831 s each on 16 vCPUs (AMD EPYC, Intel Xeon).", "HSE06 levels in VASP, 4 runs (100 atoms): 83 to 134 s each on 16 vCPUs (AMD EPYC, Intel Xeon).", "r²SCAN optical spectrum in VASP, 4 runs (100 atoms): 306 to 553 s each on 16 vCPUs (AMD EPYC, Intel Xeon)."]}